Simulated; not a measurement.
{"formula": "NiCu3", "space_group": "Pm-3m", "property": "phonon-limited electrical resistivity", "method": {"name": "Harmonic phonons and their coupling to the electrons by linear response in r²SCAN, without spin–orbit coupling, and then the Boltzmann equation, whose result our own script scales to the converged plasma energy", "program": "dft", "known_error": "In our tests it gave 0.35 to 1.6 times the measured resistivities of 37 compounds, and typically 0.85 times."}, "notes": ["The resistivity is the ordered model's. Scattering by disorder is left out, and can far outweigh the phonons', so the disordered alloy's may be many times higher.", "The mesh of phonons stands for a supercell 12 Å wide. The electrons' smearing of 0.4 eV, with which the phonons were calculated, can hide a weak charge-density wave.", "The wire is a square one along an edge of the cubic cell, whose walls scatter every electron diffusely. Wires in other directions may differ: in our two tests on cubic metals, they gave up to 7% more in NiAl, and about twice as much in ReO₃.", "In our tests on 20 superconductors, λ in r²SCAN was typically 1.5 times the value inferred from experiment."], "caution": "Some of these results are doubtful; see the notes after them.", "structure": {"cell": {"a": 3.544}, "sites": [["Ni", "1a", 0, 0, 0], ["Cu", "3c", 0, 0.5, 0.5]], "relaxed_in": "r²SCAN", "starting_structure": "an ordered model of a disordered alloy, made by putting other elements into a structure from the Materials Project or the Crystallography Open Database and relaxing it with the learned potential PET-OMat"}, "values": {"resistivity_300K_microohm_cm": 3.0, "resistivity_rise_300K_percent_per_K": 0.37, "resistivity_77K_microohm_cm": 0.4, "resistivity_of_8nm_wire_along_best_of_three_axes_300K_microohm_cm": 12, "current_weighted_mean_free_path_300K_nm": 28, "drude_lifetime_300K_fs": 42, "electronic_thermal_conductivity_by_wiedemann_franz_300K_W_per_m_K": 240, "plasma_energy_eV": 6.2, "root_mean_square_fermi_speed_1e6_m_per_s": 0.6, "states_of_both_spins_at_fermi_level_per_eV_per_atom": 0.46, "electron_phonon_coupling_lambda": 0.1, "transport_electron_phonon_coupling": 0.11, "phonon_energy_below_which_half_of_the_transport_coupling_lies_meV": 21, "phonon_energy_below_which_half_of_the_resistivity_at_77K_lies_meV": 18}, "measured": ["Measured on Cu0.75Ni0.25 (alloy, Fm-3m): resistivity 30.6 μΩ cm (polycrystal, 293 K, annealed, nominal composition)."], "ground_state": {"method": "r²SCAN", "program": "dft", "energy_above_hull_meV_per_atom": 32, "magnetic_order": "none"}, "notes_on_the_results": {"notes": ["In μΩ cm, the resistivity is 1207 times the transport coupling, λ_tr, over the square of the plasma energy in eV, times 0.94 for how fully 300 K excites the phonons, and times 0.95 for the rest: the current favours the states that scatter least, and the bands change within kT of the Fermi level. The rise with temperature and the value at 77 K are by Ziman's formula, which at 77 K lay 10 to 80% above the full Boltzmann equation in our tests.", "The mean free path isn't scaled to the converged plasma energy, and its convergence with the mesh for the Fermi surface wasn't checked. With an eighth of the points on the mesh for the Fermi surface, the resistivity comes out within 1%, and the wire's differs by 10%. The full mesh's density of states is within 3% of the converged one. The phonons' own mesh wasn't refined.", "The remaining notes are on the crystal's structure and ground state.", "Another structure of this formula, one built by analogy with a form of PdCu₃, in space group P4/mmm, lies 6 meV per atom below the crystal."]}, "run_times": {"this_property": ["r²SCAN single point (4 atoms, 256 k-points): 5 s on 4 vCPUs (Intel Xeon).", "r²SCAN relaxation, 2 runs (4 atoms): 6 s (864 k-points, 3 steps) and 10 s (4,394 k-points, 2 steps) on 4 vCPUs (AMD EPYC).", "r²SCAN DFPT electron–phonon coupling with its ground state, Boltzmann resistivity and Eliashberg equations (4 atoms, 864 k-points, 32-point q-mesh, 16,384-point fine k- and q-mesh): 13 min on 16 vCPUs (AMD EPYC).", "Together these used 3.6 vCPU-hours."]}}